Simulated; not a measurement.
{"defect": "interstitial H", "place": "2.4 Å into the amorphous SiO₂ from interface 2, Ge(001) under SiO₂", "stack": "SiO₂ on Ge(001)", "series": ["interstitial H in a stack of SiO₂ on Ge(001), by its depth at interface 2, Ge(001) under SiO₂"], "model": "The clean cell has 201 atoms and is 11.4 × 11.4 Å in the plane. It repeats 17 Å of Ge and 12 Å of amorphous SiO₂, with no vacuum. In the plane the Ge has r²SCAN's lattice constant (a = 5.677 Å). The film is one small, fully bonded network of about 2.2 g/cm³, which stands in for the glass. The channel's atoms with one, two and three bonds to O number 2, 5 and 0 at interface 1, and 2, 6 and 0 at interface 2. The cell is one of 48 networks that were annealed by switching bonds under a model of springs, with four H atoms on chosen sorts of site. The learned potential PET-MAD relaxed the lowest, and r²SCAN chose among eight for a low energy, a clean gap, a small field in the channel and a usual density. The cell was aged until 47 anneals and pushes with PET-MAD proposed nothing that r²SCAN put 0.01 eV lower. r²SCAN then relaxed its atoms and its period. A real interface has many local structures, and this is only one.", "method": "Plane-wave PAW DFT in our DFT code, with waves that fade out about a cutoff of 510 eV and end at 561, the one k-point (¼, ¼, ¼) and 0.01 eV of Gaussian smearing. The meta-GGA r²SCAN and the screened hybrid HSE06 each relaxed all the atoms, at a fixed lattice. The learned potential PET-MAD, which knows no charge, relaxed 78 starts near this site and proposed 32 forms. Rough neutral single points, and then the relaxed states' orbitals, suggested which charges could be stable with the Fermi level between about -1.6 and 2.5 eV on HSE06's scale below. No charge past ±4 was tried, nor past ±2 in a cell that differs from the clean one only by an O atom or an added H. r²SCAN relaxed the likeliest forms, and some that were built by rule, with the charge +1, 0 or −1. In each charge that it held, it also relaxed any new form among the lowest two that another learned potential found from those forms and 32 or more distortions. That search had two rounds, whose starts and forms are counted together, repeats included. The second had more and other distortions, and handed up to twice as many forms to r²SCAN. A state had counted only by a dangling bond that the defect had made further out, so its charge and those beside it then had two more rounds of the search from distortions. HSE06 relaxed the lowest of them and further starts, with the charge +1, 0 or −1. Each charge's lowest state was then solved again, in every functional, with a free spin and a search for lower electronic states. A charge counts only if it stays at the defect. Its periodic images are removed by this study's own solution of Komsa and Pasquarello's model, with a Gaussian charge and a fitted dipole between layers of calculated permittivity, lined up at the far atoms. As a check, HSE06 relaxed each state again in a cell of twice the area, without that search. A layer's band edges are calculated apart, in the same functional on a k-mesh, and lined up by the potential at its inner atoms. They are the bulk material's, and lack a thin layer's confinement, though a monolayer's are those of the lone sheet. A crystal's have r²SCAN's shift from spin–orbit coupling, which nothing else has, and a glass's lie in the tails of its bands. No energy has vibrations or temperature.", "known_errors": "Against 10 measured levels of dangling bonds at Si and SiC under SiO₂, HSE06 was 0.58 eV off on average (28% of the gap). That failed our check, as it did no better between like cases than predicting no change. On Si its +1/0 levels were on average 0.31 eV too low (28%), and its 0/−1 levels 0.13 eV too high (12%). On SiC those of a C adatom over a second-layer C, which may not be the measured centre, were 2.01 eV too high (62%). Against 46 measured levels of main-group defects in bulk crystals, placed in the middle of such stacks' channels, HSE06 gave a value for 43, and was 0.13 eV off on average (7% of the gap). That missed our marks, but beat predicting no change between like cases. Against 24 measured levels of transition metals placed likewise, HSE06 was 0.18 eV off on average (13% of the gap). That passed our check. Against 9 measured levels in insulators, which are less surely assigned, HSE06 gave a value for 7, and was 0.54 eV off on average (8% of the insulator's calculated gap), mostly too low. That missed our marks, but beat predicting no change between like cases. Against 36 measured valence offsets at insulators, HSE06 was 0.73 eV off on average (36% of their size), mostly too low. That missed our marks, but beat predicting no change between like cases. HSE06's isotropic hyperfine couplings were a median of 22% from 9 measured ones. That missed our marks, but beat predicting no change between like cases. A 4×4 k-mesh moved r²SCAN's formation energies of seven defects by up to 0.03 eV (about 1%) in a stack on Si that is 12 Å wide, and a Si vacancy's by 0.18 eV (about 5%) in one of 11 Å. The search for forms had one round unless the method says two, and it can miss a lower one, above all in a glass. After one round, a harder search put some charge over 0.1 eV lower in r²SCAN in 18 of 70 random defects, by 0.55 eV on average (19% of those formation energies) and up to 1.3. After two, a third round did so in 8 of 50 others, by 0.47 eV on average (23% of those formation energies) and up to 1.0. A state with fewer than two unpaired electrons had our DFT code's light search for lower electronic states, and its standard one lowered none of 180 such states. In 139 defects, VASP's r²SCAN levels on the same structures differed by 0.02 eV on average (0.8% of the first layer's HSE06 gap).", "notes": ["In charge 0 the atoms ended in different forms in HSE06 and r²SCAN, so part of their difference is one of structure.", "In HSE06's charge 0 and −1 one of the stack's own H atoms has left its bond (Ge2–H99) to form H₂, which makes another defect. Its energy and levels include that reaction.", "The defect may have further levels in its own layer's wider gap, since a charge whose orbital lies in the bands of Ge can't be kept on it here.", "In charge +1 it lies 0.5 Å into the amorphous SiO₂ from interface 2, Ge(001) under SiO₂.", "At a level outside the gap of Ge, one of the two charges would in time give its carrier to those bands. It stays at the defect here, since this thin cell's gap is wider or its own atoms hold it."], "conventions": "Edges, levels and orbitals count from each functional's own valence edge of Ge, where that layer comes nearest to the defect. A formation energy has the Fermi level there, and exchanges atoms with H₂ molecules. Atoms keep their numbers in the clean stack. The near atoms' places count from the defect's centre, with z across the layers. Each is at its periodic image nearest that, so a bond may cross the cell's edge. An IAO charge is an atom's charge in our DFT code's intrinsic atomic orbitals. A distortion includes any shift of whole layers against each other, which so small a cell can exaggerate.", "band_edges_eV": {"HSE06": {"Ge": {"valence": 0.0, "conduction": 0.67}, "amorphous SiO₂": {"valence": -3.69, "conduction": 3.78}}, "HISS": {"Ge": {"valence": 0.0, "conduction": 0.93}, "amorphous SiO₂": {"valence": -4.21, "conduction": 4.34}}, "TASK": {"Ge": {"valence": 0.0, "conduction": 0.73}, "amorphous SiO₂": {"valence": -3.34, "conduction": 5.16}}, "r²SCAN": {"Ge": {"valence": 0.0, "conduction": 0.26}, "amorphous SiO₂": {"valence": -3.02, "conduction": 3.35}}, "G₀W₀ from HSE06, in the bulk crystal, on HSE06's scale, with no like correction to the defect's levels": {"known_error": "G₀W₀'s edges aren't shown to be better than the hybrids'.", "Ge": {"valence": -0.51, "conduction": 0.27}}}, "lowest held charges as the Fermi level rises through the gap of Ge": {"HSE06": ["+1", "−1"], "HISS": ["+1", "−1"], "TASK": ["−1"], "r²SCAN": ["+1", "−1"]}, "charge_transition_levels": [{"charges": "+1/0", "eV": {"HSE06": 0.93, "HISS": 1.17, "TASK": -0.33, "r²SCAN": 0.79}, "against Ge": {"over the conduction edge": ["HSE06", "HISS", "r²SCAN"], "under the valence edge": ["TASK"]}, "in_HSE06": {"both_charges_can_be_the_lowest": false, "mass_weighted_distortion_angstrom_root_u": 7.2, "note": "The two charges differ in their bonds, so the distortion and any relaxation energy include that rebonding, which may have a barrier.", "from the edges of Ge, eV": {"over_valence": 0.93, "under_conduction": -0.26}, "from the edges of amorphous SiO₂, eV": {"over_valence": 4.62, "under_conduction": 2.85}, "eV in a cell of twice the area": 0.91}}, {"charges": "+1/−1", "eV": {"HSE06": 0.39, "HISS": 0.64, "TASK": -0.28, "r²SCAN": 0.14}, "against Ge": {"in the gap": ["HSE06", "HISS", "r²SCAN"], "under the valence edge": ["TASK"]}, "in_HSE06": {"both_charges_can_be_the_lowest": true, "mass_weighted_distortion_angstrom_root_u": 9.1, "note": "The two charges differ in their bonds, so the distortion and any relaxation energy include that rebonding, which may have a barrier.", "from the edges of Ge, eV": {"over_valence": 0.39, "under_conduction": 0.27}, "from the edges of amorphous SiO₂, eV": {"over_valence": 4.09, "under_conduction": 3.38}, "eV in a cell of twice the area": 0.42}}, {"charges": "0/−1", "eV": {"HSE06": -0.14, "HISS": 0.12, "TASK": -0.23, "r²SCAN": -0.52}, "against Ge": {"under the valence edge": ["HSE06", "TASK", "r²SCAN"], "in the gap": ["HISS"]}, "in_HSE06": {"both_charges_can_be_the_lowest": false, "mass_weighted_distortion_angstrom_root_u": 4.7, "from the edges of Ge, eV": {"over_valence": -0.14, "under_conduction": 0.81}, "from the edges of amorphous SiO₂, eV": {"over_valence": 3.55, "under_conduction": 3.92}, "at the fixed atoms of charge 0": {"vertical_level_eV": 0.26, "relaxation_energy_eV": 0.4}, "eV in a cell of twice the area": -0.06}}], "U = E(q+1) + E(q−1) − 2E(q), in eV, by q": {"0": {"HSE06": -1.07, "HISS": -1.05, "TASK": 0.1, "r²SCAN": -1.32}}, "charge_states": [{"charge": "+1", "formation_energy_eV": {"HSE06": -0.13, "HISS": -0.26, "r²SCAN": 0.12}, "in_HSE06": {"net_spin_moment_mu_B": 0, "atoms": [{"atom": "H202", "bonds_angstrom": {"O184": 0.975}, "iao_charge": 0.42}], "new_bonds_angstrom": {"O184–H202": 0.98}, "largest_move_of_a_host_atom_angstrom": {"within 5 Å": 0.17, "beyond": 0.05}, "included_correction_for_periodic_images_eV": 0.07, "near_atoms_angstrom": {"H99": [1.78, 0.23, 1.98], "O191": [-0.47, -2.55, 1.82], "O143": [-3.27, 0.77, -0.8], "O159": [0.72, -0.94, -3.4], "O162": [2.98, -0.65, -2.09], "Ge2": [1.42, -0.1, 3.42], "O151": [1.74, 1.46, -3.07], "Si105": [2.1, -0.11, -3.31], "O156": [3.87, 0.03, 0.65], "O142": [-3.58, -0.18, 1.71], "Ge1": [-0.23, -1.94, 3.48], "O155": [-2.23, 1.89, 2.75], "O187": [-0.08, 3.53, 2.14], "O182": [-0.37, 3.19, -2.75], "O169": [-1.78, -1.22, -3.67], "Si127": [-4.3, 0.3, 0.35], "O184": [3.47, -4.02, 2.75], "H202": [3.8, -4.34, 1.89]}}, "change of HSE06's formation energy in a cell of twice the area, eV": 0.02, "higher_forms_without_the_electronic_search": {"r²SCAN": [{"eV_higher": 0.32, "net_spin_moment_mu_B": 0, "new_bonds_angstrom": {"O181–H202": 0.97}}, {"eV_higher": 0.51, "net_spin_moment_mu_B": 0, "new_bonds_angstrom": {"O140–H202": 1.02}}, {"eV_higher": 0.54, "net_spin_moment_mu_B": 0, "new_bonds_angstrom": {"O148–H202": 0.99}}, {"eV_higher": 1.28, "net_spin_moment_mu_B": 0, "new_bonds_angstrom": {"Ge2–H202": 1.53}, "broken_bonds_angstrom": {"Ge2–Ge12": 3.28}}]}}, {"charge": "0", "formation_energy_eV": {"HSE06": 0.8, "HISS": 0.91, "r²SCAN": 0.92}, "in_HSE06": {"net_spin_moment_mu_B": 1, "atoms": [{"atom": "H202", "bonds_angstrom": {"H99": 0.746}, "iao_charge": 0.0}, {"atom": "Ge2", "bonds_angstrom": {"Ge13": 2.453, "Ge12": 2.459, "Ge1": 2.502}, "bond_angles_degrees": [99.5, 104.1, 104.9], "iao_charge": 0.09, "iao_charge_in_the_clean_stack": 0.09}, {"atom": "H99", "bonds_angstrom": {"H202": 0.746}, "iao_charge": 0.0, "iao_charge_in_the_clean_stack": 0.01}], "new_bonds_angstrom": {"H99–H202": 0.75}, "broken_bonds_angstrom": {"Ge2–H99": 3.73}, "largest_move_of_a_host_atom_angstrom": {"within 5 Å": 2.67, "beyond": 0.03}, "hirshfeld_spins": {"Ge2": 0.5}, "hyperfine_couplings_MHz": [{"atom": "Ge2", "isotope": "Ge-73", "isotropic": -200.1, "principal_values": [-247.4, -176.9, -176.1]}, {"atom": "Ge1", "isotope": "Ge-73", "isotropic": -23.8, "principal_values": [-29.4, -21.0, -20.9]}, {"atom": "Ge18", "isotope": "Ge-73", "isotropic": -15.1, "principal_values": [-19.1, -13.2, -12.9]}, {"atom": "Ge17", "isotope": "Ge-73", "isotropic": -14.7, "principal_values": [-18.9, -12.9, -12.4]}], "localised_orbitals": [{"eV": 0.37, "spin": "down", "filling": 0.0, "share_on_the_near_atoms": 0.42, "largest_shares": {"Ge2": 0.33, "Ge12": 0.07, "Ge1": 0.06, "Ge13": 0.05}}], "included_correction_for_periodic_images_eV": 0.0, "near_atoms_angstrom": {"H202": [0.0, 0.0, 0.0], "H99": [0.08, 0.74, 0.06], "O191": [-0.46, -2.56, 1.84], "O143": [-3.27, 0.74, -0.79], "O159": [0.75, -0.97, -3.41], "O162": [2.99, -0.67, -2.07], "Ge2": [1.48, -0.09, 3.42], "O151": [1.75, 1.43, -3.05], "O156": [3.86, 0.04, 0.66], "Si105": [2.12, -0.13, -3.29], "O142": [-3.56, -0.16, 1.74], "Ge1": [-0.18, -1.95, 3.51], "O155": [-2.23, 1.9, 2.82], "O187": [-0.08, 3.51, 2.2], "O182": [-0.36, 3.17, -2.72], "O169": [-1.76, -1.23, -3.64], "Si127": [-4.3, 0.29, 0.38], "Ge12": [0.53, 1.68, 4.84], "Ge13": [3.26, -1.07, 4.8]}}, "change of HSE06's formation energy in a cell of twice the area, eV": 0.0, "higher_forms_without_the_electronic_search": {"HSE06": [{"eV_higher": 0.15, "net_spin_moment_mu_B": 1, "new_bonds_angstrom": {"O184–H202": 0.96}, "broken_bonds_angstrom": {"Ge5–O184": 2.69}}, {"eV_higher": 0.6, "net_spin_moment_mu_B": 1, "new_bonds_angstrom": {"Ge2–H202": 1.53}, "broken_bonds_angstrom": {"Ge2–Ge12": 3.3}}], "r²SCAN": [{"eV_higher": 0.34, "net_spin_moment_mu_B": 1, "new_bonds_angstrom": {"Ge2–H202": 1.53}, "broken_bonds_angstrom": {"Ge2–Ge12": 3.3}}]}}, {"charge": "−1", "formation_energy_eV": {"HSE06": 0.66, "HISS": 1.03, "r²SCAN": 0.39}, "in_HSE06": {"net_spin_moment_mu_B": 0, "atoms": [{"atom": "H202", "bonds_angstrom": {"H99": 0.745}, "iao_charge": 0.01}, {"atom": "Ge2", "bonds_angstrom": {"Ge12": 2.531, "Ge13": 2.533, "Ge1": 2.552}, "bond_angles_degrees": [88.8, 91.6, 94.1], "iao_charge": -0.04, "iao_charge_in_the_clean_stack": 0.09}, {"atom": "H99", "bonds_angstrom": {"H202": 0.745}, "iao_charge": -0.01, "iao_charge_in_the_clean_stack": 0.01}], "new_bonds_angstrom": {"H99–H202": 0.75}, "broken_bonds_angstrom": {"Ge2–H99": 3.7}, "largest_move_of_a_host_atom_angstrom": {"within 5 Å": 2.91, "beyond": 0.16}, "included_correction_for_periodic_images_eV": -0.05, "near_atoms_angstrom": {"H202": [-0.27, 0.17, -0.39], "H99": [0.17, 0.76, -0.32], "O191": [-0.46, -2.56, 1.85], "Ge2": [1.58, 0.04, 3.03], "O143": [-3.26, 0.73, -0.8], "O159": [0.76, -0.97, -3.43], "O162": [2.99, -0.68, -2.06], "O151": [1.77, 1.43, -3.06], "Si105": [2.13, -0.14, -3.29], "Ge1": [-0.08, -1.86, 3.47], "O142": [-3.53, -0.14, 1.75], "O156": [3.9, 0.04, 0.63], "O155": [-2.26, 1.93, 2.86], "O187": [-0.08, 3.51, 2.23], "O182": [-0.34, 3.17, -2.71], "O169": [-1.75, -1.23, -3.64], "Si127": [-4.27, 0.29, 0.4], "Ge12": [0.58, 1.56, 4.78], "Ge13": [3.14, -1.01, 4.72]}}, "change of HSE06's formation energy in a cell of twice the area, eV": 0.08, "higher_forms_without_the_electronic_search": {"r²SCAN": [{"eV_higher": 0.49, "net_spin_moment_mu_B": 0, "new_bonds_angstrom": {"O184–H202": 0.98}, "broken_bonds_angstrom": {"Ge5–O184": 3.26}}, {"eV_higher": 0.75, "net_spin_moment_mu_B": 0, "new_bonds_angstrom": {"Ge4–Ge5": 2.63, "O184–H202": 0.97}, "broken_bonds_angstrom": {"Ge5–O184": 3.02}}, {"eV_higher": 0.81, "net_spin_moment_mu_B": 0, "new_bonds_angstrom": {"Ge4–H202": 1.54}, "broken_bonds_angstrom": {"Ge4–Ge15": 3.17}}, {"eV_higher": 0.88, "net_spin_moment_mu_B": 0, "new_bonds_angstrom": {"Ge5–H202": 1.55}, "broken_bonds_angstrom": {"Ge5–Ge14": 3.22}}, {"eV_higher": 0.99, "net_spin_moment_mu_B": 0, "new_bonds_angstrom": {"Ge2–H202": 1.54}, "broken_bonds_angstrom": {"Ge2–Ge12": 3.22}}, {"eV_higher": 1.03, "net_spin_moment_mu_B": 0, "new_bonds_angstrom": {"Ge1–H202": 1.55}, "broken_bonds_angstrom": {"Ge1–Ge9": 3.31}}, {"eV_higher": 2.02, "net_spin_moment_mu_B": 0, "new_bonds_angstrom": {"Si122–H202": 1.56}}, {"eV_higher": 2.3, "net_spin_moment_mu_B": 0, "new_bonds_angstrom": {"Si118–H202": 1.53}}, {"eV_higher": 2.66, "net_spin_moment_mu_B": 0, "new_bonds_angstrom": {"Si124–H202": 1.57}}]}}], "agreement_of_the_functionals": {"formation_energies_of_one_sign": "2 of 3"}, "run_times": ["r²SCAN relaxation in our DFT code, 27 runs (201 to 202 atoms): 65 to 1,178 s each on 16 vCPUs (AMD EPYC, AMD EPYC 9755, Intel Xeon, Intel Xeon 6975P-C, Intel Xeon Platinum 8375C).", "search of the defect's forms with the learned potential PET-MAD, 2 runs (202 atoms): 435 to 442 s each on 16 vCPUs (AMD EPYC).", "r²SCAN single point with a search for lower states in our DFT code, 4 runs (201 to 202 atoms): 143 to 398 s each on 16 vCPUs (AMD EPYC, Intel Xeon, Intel Xeon Platinum 8488C).", "r²SCAN rough single points on the proposed forms in our DFT code, 7 runs (202 atoms): 165 to 689 s each on 16 vCPUs (Intel Xeon).", "relaxations with a learned potential, and not DFT, 10 runs (202 atoms): 5 to 15 s each on one shared H100.", "HSE06 relaxation in our DFT code, 3 runs (201 to 202 atoms): 404 to 1,533 s each on 16 vCPUs (AMD EPYC, AMD EPYC 9755, Intel Xeon).", "HSE06 single point with a search for lower states in our DFT code (201 atoms): 45 s on one H200.", "HSE06 relaxation in our DFT code, 2 runs (202 atoms): 767 to 1,462 s each on 32 vCPUs (Intel Xeon).", "HSE06 single point with a search for lower states in our DFT code, 4 runs (202 atoms): 801 to 2,218 s each on 32 vCPUs (AMD EPYC, Intel Xeon).", "r²SCAN relaxation in our DFT code, 3 runs (202 atoms): 15 to 23 s each on one H100.", "r²SCAN single point with a search for lower states in our DFT code (202 atoms): 18 s on one H100.", "HSE06 relaxation in our DFT code, 4 runs (202 to 403 atoms): 32 to 144 s each on one H100.", "HISS single point with a search for lower states in our DFT code, 3 runs (202 atoms): 710 to 1,058 s each on 32 vCPUs (AMD EPYC, Intel Xeon).", "HISS single point with a search for lower states in our DFT code (201 atoms): 64 s on one H200.", "TASK single point with a search for lower states in our DFT code, 4 runs (201 to 202 atoms): 155 to 308 s each on 16 vCPUs (AMD EPYC, Intel Xeon).", "HSE06 relaxation in our DFT code (402 atoms): 1,641 s on 60 vCPUs (AMD EPYC)."]}